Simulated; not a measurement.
{"formula": "Y2PSe", "space_group": "R-3m", "property": "electric field gradients and quadrupole couplings", "method": {"name": "r²SCAN", "program": "dft", "known_error": "In our tests on 74 crystals, 83 quadrupole couplings of various elements lay typically 10% from the measured ones, and within 25% four times in five, though small ones can be far off."}, "notes": ["The gradients are for atoms at rest. Vzz is the tensor's principal value of largest size."], "caution": "Some of these results are doubtful; see the notes after them.", "structure": {"cell": {"a": 4.024, "c": 20.064}, "sites": [["Y", "6c", 0, 0, 0.2572], ["P", "3a", 0, 0, 0], ["Se", "3b", 0, 0, 0.5]], "relaxed_in": "r²SCAN", "starting_structure": "a calculated one from the Alexandria database"}, "values": {"sites": {"Y": {"Vzz_1e21_V_per_m2": 0.41, "asymmetry": 0.0}, "P": {"Vzz_1e21_V_per_m2": 0.41, "asymmetry": 0.0, "Vzz_axis": "along c"}, "Se": {"Vzz_1e21_V_per_m2": 0.18, "asymmetry": 0.0}}}, "ground_state": {"method": "r²SCAN", "program": "dft", "energy_above_hull_meV_per_atom": 0, "magnetic_order": "none"}, "notes_on_the_results": {"notes": ["By Löwdin's projections, P's p orbital along the axis of Vzz holds 1.37 electrons, and the two across it 1.36 each on average. These counts move charge from anions to cations, so they compare only between sites with like neighbours, and to about 0.03 electron. In our tests an imbalance of under 0.2 electron followed the gradient poorly.", "At Y and Se, a coarser mesh of k-points may change the gradient by up to a quarter, or by 0.04 × 10²¹ V/m² where it is small."]}, "run_times": {"this_property": ["r²SCAN single point with electric field gradients (4 atoms, 10,976 k-points): 15 s on 16 vCPUs (AMD EPYC).", "r²SCAN single point with electric field gradients (4 atoms, 4,000 k-points): 24 s on 4 vCPUs (AMD EPYC).", "r²SCAN single point (4 atoms, 2,704 k-points): 25 s on 4 vCPUs (AMD EPYC).", "Together these used 7.3 vCPU-minutes."]}}